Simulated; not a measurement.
{"formula": "C10H8N14O10", "space_group": "P-1", "property": "Bader charges", "method": {"name": "r²SCAN+rVV10, with Bader's analysis of the density", "program": "our DFT code", "known_error": "In our tests on over 100 crystals, our DFT code's and VASP's mean charges of an element differed by 0.01 e in the median, and by about 0.3 e at most, in perchlorates, where our DFT code's match a calculation with all the electrons."}, "notes": ["Sites are numbered by element in the order of the structure's list, and are given only where an element's atoms differ by 0.05 e or more.", "A Bader charge is not an oxidation state: in a salt it's usually smaller, and in an alloy it also counts how the atoms share the space.", "Our own script averages the atoms' charges, and gives any maximum of the density on a bond between two like atoms of a non-metal or metalloid to those atoms.", "The remaining notes are on the crystal's structure and ground state.", "In a crystal of molecules, the gap in r²SCAN+rVV10 was typically 35 to 45% narrower than by G₀W₀ in our tests."], "values": {"mean_charges_e": {"C": 1.13, "H": 0.39, "O": -0.66, "N": -0.56}, "charges_of_unlike_sites_e": {"C1": 1.26, "C2": 1.1, "C3": 1.22, "C4": 0.9, "C5": 1.16, "H1": 0.22, "H2": 0.55, "H3": 0.57, "H4": 0.24, "O1": -1.11, "O2": -0.54, "O3": -0.56, "O4": -0.55, "O5": -0.52, "N1": -0.73, "N2": -0.71, "N3": -0.75, "N4": -1.34, "N5": 0.23, "N6": -0.89, "N7": 0.26}, "mean_basin_volumes_Å3": {"C": 7.3, "H": 3.4, "O": 15.1, "N": 11.9}}, "structure": {"cell": {"a": 7.447, "b": 7.671, "c": 8.912, "alpha": 95.88, "beta": 105.88, "gamma": 117.12}, "sites": [["C", "2i", 0.0024, 0.4815, 0.0773], ["C", "2i", 0.0471, 0.098, 0.7992], ["C", "2i", 0.131, 0.5148, 0.3276], ["C", "2i", 0.2879, 0.5888, 0.4899], ["C", "2i", 0.3665, 0.1327, 0.8741], ["H", "2i", 0.1164, 0.9493, 0.2758], ["H", "2i", 0.152, 0.97, 0.6393], ["H", "2i", 0.4493, 0.2972, 0.1117], ["H", "2i", 0.507, 0.1239, 0.8754], ["O", "2i", 0.1885, 0.5913, 0.2055], ["O", "2i", 0.2298, 0.2728, 0.4781], ["O", "2i", 0.2835, 0.8792, 0.5036], ["O", "2i", 0.4208, 0.4933, 0.7121], ["O", "2i", 0.4844, 0.1314, 0.2925], ["N", "2i", 0.0711, 0.6264, 0.7241], ["N", "2i", 0.1441, 0.2051, 0.9505], ["N", "2i", 0.1558, 0.6496, 0.8875], ["N", "2i", 0.1807, 0.0516, 0.7494], ["N", "2i", 0.3164, 0.4488, 0.565], ["N", "2i", 0.3429, 0.2244, 0.9942], ["N", "2i", 0.3693, 0.7874, 0.5732]], "relaxed_in": "r²SCAN+rVV10", "starting_structure": "a measured one from the Crystallography Open Database"}, "ground_state": {"method": "r²SCAN+rVV10", "program": "our DFT code", "energy_above_hull_meV_per_atom": 553, "magnetic_order": "none"}, "run_times": {"this_property": ["Our DFT code, r²SCAN+rVV10 single point with Bader charges (42 atoms, 100 k-points): 33 s on 16 vCPUs (AMD EPYC)."]}}